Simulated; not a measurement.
{"formula": "Tl2SnClF5", "space_group": "I4mm", "property": "Bader charges", "method": {"name": "r²SCAN+rVV10, with Bader's analysis of the density", "program": "our DFT code", "known_error": "In our tests on over 100 crystals, our DFT code's and VASP's mean charges of an element differed by 0.01 e in the median, and by about 0.3 e at most, in perchlorates, where our DFT code's match a calculation with all the electrons."}, "notes": ["A Bader charge is not an oxidation state: in a salt it's usually smaller, and in an alloy it also counts how the atoms share the space.", "Our own script averages the atoms' charges, and gives any maximum of the density on a bond between two like atoms of a non-metal or metalloid to those atoms.", "The values leave out spin–orbit coupling.", "The remaining notes are on the crystal's structure and ground state.", "Without spin–orbit coupling, the gap in r²SCAN+rVV10 of a halide of Tl or Pb is typically about 10% too narrow.", "With spin–orbit coupling a gap in r²SCAN+rVV10 is usually too narrow, so it needn't be nearer the real one than the gap without."], "caution": "The crystal's structure or ground state is in some doubt; see the notes after the results.", "structure": {"cell": {"a": 6.462, "c": 8.181}, "sites": [["Tl", "4b", 0, 0.5, 0], ["Sn", "2a", 0, 0, 0.2463], ["Cl", "2a", 0, 0, 0.9527], ["F", "2a", 0, 0, 0.4858], ["F", "8c", 0.2166, 0.2166, 0.2466]], "relaxed_in": "r²SCAN+rVV10", "starting_structure": "a calculated one from the Alexandria database"}, "values": {"mean_charges_e": {"Tl": 0.88, "Sn": 2.69, "Cl": -0.59, "F": -0.77}, "mean_basin_volumes_Å3": {"Tl": 28.6, "Sn": 9.5, "Cl": 26.2, "F": 15.6}}, "ground_state": {"method": "r²SCAN+rVV10", "program": "our DFT code", "energy_above_hull_meV_per_atom": 46, "magnetic_order": "none"}, "notes_on_the_results": {"notes": ["The remaining notes are on the crystal's structure and ground state.", "The crystal's strongest bonds, judged by their lengths, formed layers before its relaxation, and now form a three-dimensional network."]}, "run_times": {"this_property": ["Our DFT code, r²SCAN+rVV10 single point with Bader charges (9 atoms, 6×6×6 k-mesh): 30 s on 4 vCPUs (Intel Xeon)."]}}